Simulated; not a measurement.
{"formula": "V", "space_group": "Im-3m", "property": "sound speeds, the Debye temperature, and rough estimates of the thermal conductivity", "method": {"name": "Christoffel's equation for sound, starting from the crystal as relaxed in RPBE", "program": "dft", "run_in": "RPBE", "by_quantity": ["Debye temperature, longitudinal speed of sound, transverse speed of sound: RPBE, from the elastic constants"], "in_general": "The elastic constants, from strained cells in the ground state's own method, give the speeds and the Debye temperature. Cahill's model gives the conductivity of a glass, and Slack's formula a rough one for the crystal, with no scattering calculated and the anharmonicity guessed from Poisson's ratio. In our test on 51 measured crystals, with r²SCAN's elastic constants, Slack's was typically off by a factor of 2.6, either way. The ground state's own program gives the stresses. Our own scripts fit the elastic constants to them, and apply the published formulas."}, "values": {"longitudinal_sound_speed_of_a_polycrystal_in_km/s": 6.01, "shear_sound_speed_of_a_polycrystal_in_km/s": 2.43, "Debye_mean_of_the_sound_speeds_in_km/s": 2.71, "highest_sound_speed_in_any_direction_in_km/s": 6.42, "lowest_sound_speed_in_any_direction_in_km/s": 2.04, "acoustic_impedance_of_a_polycrystal_in_MRayl": 36.9, "Debye_temperature_from_the_elastic_constants_in_K": 337, "least_lattice_thermal_conductivity_at_300_K_by_Cahill's_model_in_W/(m_K)": 0.91, "lattice_thermal_conductivity_at_300_K_by_Slack's_formula_in_W/(m_K)": null}, "structure": {"cell": {"a": 3.02}, "sites": [["V", "2a", 0, 0, 0]], "relaxed_in": "RPBE", "starting_structure": "a measured one from the Crystallography Open Database"}, "notes_on_the_results": {"notes": ["Sound, from the elastic constants by the DFT code's RPBE: in a polycrystal 6.01 km/s lengthwise and 2.43 in shear, from a bulk modulus of 173 GPa, a shear modulus of 36.1 GPa and a density of 6.14 g/cm³. Its acoustic impedance is 36.9 MRayl.", "The three waves' speeds in km/s are 6.42, 2.04 and 2.04 along a. Over all directions they range from 2.04 to 6.42.", "Debye temperature: 337 K, from a mean speed of 2.71 km/s, which is over the single crystal's directions and weights the slowest waves most.", "Cahill's model gives 0.91 W/(m K) at 300 K for the conductivity that its lattice would have as a glass, which is roughly the least that it could have.", "In RPBE it is a metal, whose electrons carry and scatter heat, so Slack's estimate is left out."]}, "run_times": {"this_calculation": ["RPBE relaxation in a fixed cell for the elastic constants, 2 runs (1 atom, 31×31×31 k-mesh, 1 step): 12 to 13 s each on 4 vCPUs (AMD EPYC)."]}}